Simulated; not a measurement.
{"formula": "PaCuGeO", "space_group": "P4/nmm", "property": "relaxed structure and formation energy", "method": {"name": "r²SCAN", "program": "dft", "known_error": "On compounds of Pa to Cm in our tests, with or without rVV10, it missed over 50 measured formation enthalpies by 0.07 to 0.08 eV per atom and 147 volumes by 2.2% on average. Its competing phases and elements may have used any of our builds. Put on one zero, their energies agreed within 0.13 meV per atom in nine of ten, but about one magnetic run in fifty ended in another state."}, "notes": ["The values with spin–orbit coupling rest on a further run, with no atom moved. All the others leave it out. With Pa to Cm we haven't tested the coupling's effect on the formation energy against measurement, and it can differ much between functionals and between programs.", "The hull is built from a list of measured and predicted phases of these elements, in the same method. Most of those were relaxed by a learned potential and then loosely by DFT, which in a few left the potential's cell as it was.", "In our tests the cohesive energies of 22 transition metals missed by 0.4 eV per atom on average, and a compound carries its elements' errors in proportion.", "In our tests the cohesive energies of Th to Cm missed by up to 1 eV per atom.", "Our list of phases has no other structure of this formula, so none was compared.", "Few compounds of Pa have been made, so a missing competing phase is likelier than usual.", "Protactinium has no stable isotope, so this crystal is radioactive.", "r²SCAN puts Cu's and Ag's filled d levels too high, so such a compound's gap is typically 0.6 to 1.1 eV too narrow, and can close."], "caution": "Some of these results are doubtful; see the notes after them.", "values": {"formation_energy_eV_per_atom": -1.689, "energy_above_hull_meV_per_atom": 0, "cohesive_energy_eV_per_atom": 5.94, "band_gap_eV": 0.0, "states_at_fermi_level_per_eV_per_atom": 0.22, "unenhanced_sommerfeld_coefficient_mJ_per_K2_per_mol_of_atoms": 0.52, "density_g_per_cm3": 10.37, "volume_Å3_per_atom": 15.34, "magnetic_order": "none", "formation_energy_with_spin_orbit_eV_per_atom": -1.701, "band_gap_with_spin_orbit_eV": 0.0, "states_at_fermi_level_with_spin_orbit_per_eV_per_atom": 0.2, "dimensions_of_bonding": 3, "is_polar": false, "nearest_neighbours_Å": {"Pa–O": 2.35, "Cu–Ge": 2.42}, "neighbours": {"Pa": "4 O at 2.35 Å, 4 Ge at 3.03 Å, 4 Cu at 3.36 Å and 8 Pa (4 at 3.82 and 4 at 3.88 Å)", "Cu": "4 Ge at 2.42 Å, 4 Cu at 2.75 Å and 4 Pa at 3.36 Å", "Ge": "4 Cu at 2.42 Å and 4 Pa at 3.03 Å", "O": "4 Pa at 2.35 Å [OPa₄ tetrahedron]"}, "shortest_distances_of_other_pairs_Å": {"Ge–Ge": 3.88}, "lowest_mixture_of_other_formulas": [{"formula": "PaCuGe2", "space_group": "I4/mmm", "share_of_atoms": 0.5, "formation_energy_eV_per_atom": -0.426, "structure_is_from": "OQMD"}, {"formula": "PaO2", "space_group": "Fm-3m", "share_of_atoms": 0.375, "formation_energy_eV_per_atom": -3.833, "structure_is_from": "the Materials Project"}, {"formula": "Cu", "share_of_atoms": 0.125}], "energy_above_that_mixture_meV_per_atom": -39}, "structure": {"origin_choice": 2, "cell": {"a": 3.884, "c": 8.132}, "sites": [["Pa", "2c", 0.25, 0.25, 0.3364], ["Cu", "2a", 0.75, 0.25, 0], ["Ge", "2c", 0.25, 0.25, 0.8215], ["O", "2b", 0.75, 0.25, 0.5]], "relaxed_in": "r²SCAN", "before_relaxation": {"source": "a calculated one from the Alexandria database", "space_group": "P4/nmm", "origin_choice": 2, "cell": {"a": 3.918, "c": 8.106}, "sites": [["Pa", "2c", 0.25, 0.25, 0.3372], ["Cu", "2a", 0.75, 0.25, 0], ["Ge", "2c", 0.25, 0.25, 0.8192], ["O", "2b", 0.75, 0.25, 0.5]]}}, "notes_on_the_results": {"notes": ["DFT reaches this structure both by itself and after a learned potential has taken the relaxation's first steps. No distortion of lower symmetry was looked for, except any that an order of spins or orbitals brings, so the crystal may be unstable against one.", "The states at the Fermi level are averaged over about 0.1 eV. Its bands overlap so little that this average may be what gives it most of them, so they and the Sommerfeld coefficient are only rough.", "Through its 4 O, Pa shares edges with 4 Pa, and corners with 4 Pa (Pa–O–Pa 111°). That count leaves out Cu and Ge.", "The formation energy is relative to tetragonal Pa, fcc Cu, diamond Ge and O₂ molecules.", "The relaxed crystal is itself among the listed phases, one from Alexandria.", "No lower state came from starting with parallel spins.", "It has no gap, as the valence and conduction bands overlap, by at least 0.12 eV. DFT can miss strong correlation in the 5f bands of protactinium, so the real states at the Fermi level may be quite different.", "With spin–orbit coupling it has no gap, as the valence and conduction bands overlap by at least 0.13 eV. Without it there is none, as they overlap by at least 0.12 eV. The two overlaps come from different k-points, so a change in them needn't all be the coupling's."]}, "run_times": {"relaxation_and_ground_state": ["The learned potential PET-MAD, first guess at the structure, which DFT may not use (8 atoms): 22 s on 4 vCPUs (AMD EPYC).", "r²SCAN single point, 6 runs (8 atoms): from 12 s (294 k-points, light settings) to 23 s (726 k-points) on 4 vCPUs (Intel Xeon), summing to 96 s.", "r²SCAN relaxation, 3 runs (8 atoms): from 11 s (294 k-points, 2 steps) to 20 s (294 k-points, 7 steps) on 4 vCPUs (Intel Xeon), summing to 43 s.", "r²SCAN single point with band energies, 3 runs (8 atoms, 384 k-points): from 11 s (bands at 11 k-points) to 21 s (bands at 178 k-points) on 4 vCPUs (Intel Xeon), summing to 50 s.", "r²SCAN single point with band energies (8 atoms, 384 k-points, bands at 540 k-points): 12 s on 16 vCPUs (Intel Xeon).", "r²SCAN single point with density of states (8 atoms, 144 k-points, 1,152-point k-mesh for the density of states): 37 s on 4 vCPUs (Intel Xeon).", "r²SCAN+SOC single point with density of states (8 atoms, 144 k-points, 1,152-point k-mesh for the density of states): 18 s on 16 vCPUs (Intel Xeon).", "r²SCAN+SOC single point with band energies (8 atoms, 144 k-points, bands at 13 k-points): 26 s on 4 vCPUs (Intel Xeon).", "Together these used 26 vCPU-minutes."]}}